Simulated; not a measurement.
{"formula": "Sr3Zn2Bi4", "space_group": "C2/m", "property": "relaxed structure and formation energy", "method": {"name": "r²SCAN+rVV10", "program": "dft"}, "notes": ["A learned potential took the relaxation's first steps, and DFT finished it. No distortion of lower symmetry was looked for, except any that an order of spins or orbitals brings, so the crystal may be unstable against one.", "The values with spin–orbit coupling rest on a further run, with no atom moved. All the others leave it out.", "The hull is built from a list of measured and predicted phases of these elements, in the same method. Most of those were relaxed by a learned potential and then loosely by DFT, which in a few left the potential's cell as it was.", "Without spin–orbit coupling, which lowers free atoms of Tl, Pb, Bi and Po, the cohesive energy is too high.", "The states at the Fermi level are averaged over about 0.1 eV.", "A label such as Sr1 counts that element's sites, in the structure's order.", "The formation energy is relative to fcc Sr (ferromagnetic in r²SCAN+rVV10, unlike the real metal; the moments lower that metal by about 8 meV per Sr atom), hcp Zn and rhombohedral Bi."], "values": {"formation_energy_eV_per_atom": -0.635, "energy_above_hull_meV_per_atom": 94, "cohesive_energy_eV_per_atom": 2.79, "band_gap_eV": 0.0, "states_at_fermi_level_per_eV_per_atom": 0.45, "unenhanced_sommerfeld_coefficient_mJ_per_K2_per_mol_of_atoms": 1.05, "density_g_per_cm3": 7.24, "volume_Å3_per_atom": 31.32, "magnetic_order": "none", "formation_energy_with_spin_orbit_eV_per_atom": -0.631, "band_gap_with_spin_orbit_eV": 0.0, "states_at_fermi_level_with_spin_orbit_per_eV_per_atom": 0.47, "dimensions_of_bonding": 3, "is_polar": false, "nearest_neighbours_Å": {"Zn–Bi": 2.76, "Sr–Bi": 3.34}, "neighbours": {"Sr1": "6 Bi (4 at 3.38 and 2 at 3.59 Å)", "Sr2": "7 Bi at 3.34 to 3.61 Å, 3 Zn (2 at 3.53 and 1 at 3.79 Å) and 1 Sr at 3.96 Å [1 more Bi at 4.31 Å]", "Zn": "4 Bi (1 at 2.76, 2 at 2.80 and 1 at 2.94 Å), 2 Zn at 3.44 Å and 3 Sr (2 at 3.53 and 1 at 3.79 Å)", "Bi1": "3 Zn (2 at 2.80 and 1 at 2.94 Å) and 5 Sr (2 at 3.56, 1 at 3.59 and 2 at 3.60 Å) [1 more Sr at 4.31 Å]", "Bi2": "1 Zn at 2.76 Å, 5 Sr (2 at 3.34, 2 at 3.38 and 1 at 3.61 Å) and 2 Bi at 3.48 Å"}, "lowest_mixture_of_other_formulas": [{"formula": "Sr2ZnBi2", "space_group": "Ibam", "share_of_atoms": 0.508, "formation_energy_eV_per_atom": -0.861, "structure_is_by_analogy": true}, {"formula": "SrBi2", "space_group": "P2_1/m", "share_of_atoms": 0.362, "formation_energy_eV_per_atom": -0.726, "structure_is_by_analogy": true}, {"formula": "Sr4Zn51", "space_group": "R-3", "share_of_atoms": 0.13, "formation_energy_eV_per_atom": -0.218, "structure_is_from": "the Materials Project"}], "energy_above_that_mixture_meV_per_atom": 94}, "structure": {"cell": {"a": 13.69, "b": 4.574, "c": 9.971, "beta": 115.48}, "sites": [["Sr", "2a", 0, 0, 0], ["Sr", "4i", 0.3704, 0, 0.307], ["Zn", "4i", 0.3072, 0, 0.6413], ["Bi", "4i", 0.0886, 0, 0.3953], ["Bi", "4i", 0.3005, 0, 0.9142]], "relaxed_in": "r²SCAN+rVV10", "before_relaxation": {"source": "a calculated one from the Alexandria database", "space_group": "C2/m", "cell": {"a": 13.472, "b": 4.692, "c": 10.174, "beta": 113.55}, "sites": [["Sr", "2a", 0, 0, 0], ["Sr", "4i", 0.3677, 0, 0.3115], ["Zn", "4i", 0.3054, 0, 0.6398], ["Bi", "4i", 0.0864, 0, 0.3944], ["Bi", "4i", 0.2948, 0, 0.9121]]}}, "notes_on_the_results": {"notes": ["Another structure of this formula, one from Alexandria in space group C2/m too but with its atoms arranged differently, lies 69 meV per atom below the crystal. That structure has a formation energy of −0.704 eV per atom and 31.2 Å³ per atom, and is listed with 9 atoms in its primitive cell. On its own mesh of k-points, that structure's gap is zero in r²SCAN+rVV10.", "No lower state came from starting with parallel or opposed spins."], "on_the_method": {"known_error": "On compounds with a large volume per atom in our tests, it missed measured formation enthalpies by 0.06 eV per atom and volumes by 1.7% on average. Its competing phases and elements may have used any of our builds. Put on one zero, their energies agreed within 0.13 meV per atom in nine of ten, but about one magnetic run in fifty ended in another state."}}, "run_times": {"relaxation_and_ground_state": ["The learned potential PET-MAD, first guess at the structure, which DFT may not use (9 atoms): 8 s on 4 vCPUs (AMD EPYC).", "r²SCAN+rVV10 single point, 4 runs (9 atoms): from 11 s (120 k-points, light settings) to 19 s (36 k-points, spin-polarised) on 4 vCPUs (Intel Xeon), summing to 57 s.", "r²SCAN+rVV10 single point, 8 runs: from 7 s (9 atoms, 375 k-points) to 28 s (18 atoms, 72 k-points, spin-polarised, light settings) on 16 vCPUs, summing to 1.8 min.", "r²SCAN+rVV10 relaxation (9 atoms, 144 k-points, 7 steps): 20 s on 16 vCPUs (Intel Xeon).", "r²SCAN+rVV10 single point with band energies (9 atoms, 189 k-points, bands at 232 k-points): 14 s on 16 vCPUs (AMD EPYC).", "r²SCAN+rVV10 single point with density of states (9 atoms, 81 k-points, 648-point k-mesh for the density of states): 11 s on 16 vCPUs (Intel Xeon).", "r²SCAN+rVV10+SOC single point with density of states (9 atoms, 81 k-points, 648-point k-mesh for the density of states): 65 s on 16 vCPUs (Intel Xeon).", "Together these used 62 vCPU-minutes."]}}